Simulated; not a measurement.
{"formula": "CaMg8Ir4", "space_group": "I4/mmm", "property": "relaxed structure and formation energy", "method": {"name": "r²SCAN", "program": "dft", "known_error": "On alloys and other crystals with few anions or none in our tests, it missed measured formation enthalpies by 0.05 eV per atom and volumes by 1.5% on average. Its competing phases and elements may have used any of our builds. Put on one zero, their energies agreed within 0.13 meV per atom in nine of ten, but about one magnetic run in fifty ended in another state."}, "notes": ["A learned potential took the relaxation's first steps, and DFT finished it. No distortion of lower symmetry was looked for, except any that an order of spins or orbitals brings, so the crystal may be unstable against one.", "The values with spin–orbit coupling rest on a further run, with no atom moved. All the others leave it out.", "The hull is built from a list of measured and predicted phases of these elements, in the same method. Most of those were relaxed by a learned potential and then loosely by DFT, which in a few left the potential's cell as it was.", "In our tests the cohesive energies of 22 transition metals missed by 0.4 eV per atom on average, and a compound carries its elements' errors in proportion.", "The states at the Fermi level are averaged over about 0.1 eV.", "A label such as Mg1 counts that element's sites, in the structure's order.", "The formation energy is relative to fcc Ca, hcp Mg and fcc Ir.", "Our list of phases has no other structure of this formula, so none was compared."], "structure": {"cell": {"a": 9.134, "c": 5.7}, "sites": [["Ca", "2a", 0, 0, 0], ["Mg", "8i", 0.3271, 0, 0], ["Mg", "8j", 0.2737, 0.5, 0], ["Ir", "8f", 0.25, 0.25, 0.25]], "relaxed_in": "r²SCAN", "before_relaxation": {"source": "a calculated one from the Alexandria database", "space_group": "I4/mmm", "cell": {"a": 9.2, "c": 5.752}, "sites": [["Ca", "2a", 0, 0, 0], ["Mg", "8i", 0.3258, 0, 0], ["Mg", "8j", 0.2746, 0.5, 0], ["Ir", "8f", 0.25, 0.25, 0.25]]}}, "values": {"formation_energy_eV_per_atom": -0.347, "energy_above_hull_meV_per_atom": 36, "cohesive_energy_eV_per_atom": 3.75, "band_gap_eV": 0.0, "states_at_fermi_level_per_eV_per_atom": 0.48, "unenhanced_sommerfeld_coefficient_mJ_per_K2_per_mol_of_atoms": 1.12, "density_g_per_cm3": 7.01, "volume_Å3_per_atom": 18.29, "magnetic_order": "none", "formation_energy_with_spin_orbit_eV_per_atom": -0.345, "band_gap_with_spin_orbit_eV": 0.0, "states_at_fermi_level_with_spin_orbit_per_eV_per_atom": 0.5, "dimensions_of_bonding": 3, "is_polar": false, "nearest_neighbours_Å": {"Mg–Ir": 2.7, "Ca–Mg": 2.99}, "neighbours": {"Ca": "12 Mg (4 at 2.99 and 8 at 3.52 Å) and 8 Ir at 3.53 Å", "Mg1": "4 Ir at 2.78 Å, 5 Mg (2 at 2.96, 2 at 3.00 and 1 at 3.16 Å) and 1 Ca at 2.99 Å", "Mg2": "4 Ir at 2.70 Å, 6 Mg (2 at 2.92, 2 at 2.96 and 2 at 3.00 Å) and 2 Ca at 3.52 Å [distorted icosahedron]", "Ir": "8 Mg (4 at 2.70 and 4 at 2.78 Å), 2 Ir at 2.85 Å and 2 Ca at 3.53 Å [distorted icosahedron]"}, "lowest_mixture_of_other_formulas": [{"formula": "Mg3Ir", "space_group": "P6_3cm", "share_of_atoms": 0.739, "formation_energy_eV_per_atom": -0.35, "structure_is_from": "the Materials Project"}, {"formula": "CaIr2", "space_group": "P6_3/mmc", "share_of_atoms": 0.139, "formation_energy_eV_per_atom": -0.545, "structure_is_by_analogy": true}, {"formula": "CaMg2Ir", "space_group": "Pnma", "share_of_atoms": 0.123, "formation_energy_eV_per_atom": -0.392, "structure_is_by_analogy": true}], "energy_above_that_mixture_meV_per_atom": 36}, "notes_on_the_results": {"notes": ["No lower state came from starting with parallel or opposed spins."]}, "run_times": {"relaxation_and_ground_state": ["The learned potential PET-MAD, first guess at the structure, which DFT may not use (13 atoms): 10 s on 4 vCPUs (Intel Xeon).", "r²SCAN single point, 7 runs (13 atoms): from 12 s (160 k-points, light settings) to 21 s (160 k-points, spin-polarised, light settings) on 4 vCPUs (AMD EPYC), summing to 2.0 min.", "r²SCAN single point, 5 runs (spin-polarised, light settings): from 11 s (13 atoms, 160 k-points) to 35 s (26 atoms, 108 k-points) on 16 vCPUs (AMD EPYC), summing to 87 s.", "r²SCAN relaxation (13 atoms, 160 k-points, 5 steps): 12 s on 16 vCPUs (AMD EPYC).", "r²SCAN single point with band energies (13 atoms, 180 k-points, bands at 94 k-points): 14 s on 16 vCPUs (Intel Xeon).", "r²SCAN single point with density of states (13 atoms, 5×5×5 k-mesh, 10×10×10 k-mesh for the density of states): 10 s on 16 vCPUs (AMD EPYC).", "r²SCAN+SOC single point with density of states (13 atoms, 5×5×5 k-mesh, 10×10×10 k-mesh for the density of states): 29 s on 16 vCPUs (AMD EPYC).", "Together these used 49 vCPU-minutes."]}}